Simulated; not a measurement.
{"formula": "DyIrSi3", "space_group": "I4mm", "property": "orbital make-up of the electronic states", "method": {"name": "r²SCAN, with Löwdin's projections of the states", "program": "our DFT code", "known_error": "In our tests on 61 crystals, our DFT code and VASP agreed within 0.05 eV on a centre and 1 point on a share nine times in ten, but another choice of orbitals often changes a share by 10 to 60% of itself, and typically moves a centre by 0.1 eV, or by 0.3 for an early metal's d and 0.7 for a metal's p."}, "notes": ["Our DFT code projects the states on free atoms' orbitals, made orthogonal by Löwdin's method, and our own script averages over energy, so counts and shares are approximate.", "A shell's centre is the mean energy of the middle 80% of its filled states, over all its element's atoms, and its marks are the means around their 10% and 90% points. Its count includes its share of the bonds, so a formally empty shell has one too.", "Energies are from the Fermi level, and states are counted down to −12 eV, or −17 for Dy 5d and Si 3p. A shell may have gaps between its marks, so its centre is a mean and needn't be a level. Weight in a distant band can pull a mark far out, and the centre too.", "Densities of states are of both spins, and are converged to about 5%, except beside narrow peaks and in dips. Those at the Fermi level are averaged over about 0.1 eV, so beside a steep edge they take in its tail.", "The rest of the states lies in shells that aren't named, such as most elements' outer s, or in no orbital, as between the atoms. Most metals' empty p shells aren't projected on, so their neighbours' counts and shares take in part of that weight.", "The d shell of Dy is wide enough to take in part of the neighbours' states, so its weight in the filled states and at the Fermi level can be too high.", "These states are calculated without spin–orbit coupling, which would split Ir 5d.", "The remaining notes are on the crystal's structure and ground state.", "A real form can lie above another if it is made at high pressure or temperature. DFT can also misrank two forms, as r²SCAN puts rutile above anatase, and hcp Co above bcc.", "Dy is calculated as trivalent, with its 4f electrons held in the core, so their moment and levels are left out. Its PAW file is pslibrary's, regenerated with an added f projector that was set by agreement with VASP.", "The ground state's values with spin–orbit coupling are our DFT code's without it, plus the changes that VASP finds in r²SCAN, since our DFT code can't add it with our PAW files that hold 4f electrons in the core."], "structure": {"cell": {"a": 4.166, "c": 9.775}, "sites": [["Dy", "2a", 0, 0, 0], ["Ir", "2a", 0, 0, 0.3449], ["Si", "2a", 0, 0, 0.5822], ["Si", "4b", 0, 0.5, 0.2323]], "relaxed_in": "r²SCAN", "starting_structure": "a calculated one from the Materials Project"}, "values": {"filled_shells": {"Dy 5d": {"electrons_per_atom": 2.2, "centre_eV": -3.58, "lower_mark_eV": -9.1, "upper_mark_eV": -0.9}, "Ir 5d": {"electrons_per_atom": 8.1, "centre_eV": -4.17, "lower_mark_eV": -6.5, "upper_mark_eV": -2.0}, "Si 3p": {"electrons_per_atom": 2.7, "centre_eV": -4.57, "lower_mark_eV": -9.2, "upper_mark_eV": -1.3}}, "states_at_the_fermi_level_per_eV_per_atom": 0.25, "mean_states_per_eV_per_atom_in_ranges_from_the_fermi_level": {"−1.5 to 0 eV": 0.3, "−0.3 to 0 eV": 0.24, "0 to 0.3 eV": 0.28, "0 to 1.5 eV": 0.3}, "shares_at_the_fermi_level_percent": {"Si 3p": 45, "Dy 5d": 18, "Ir 5d": 18, "the rest": 19}, "states_at_the_fermi_level_per_eV_per_atom_of_its_element": {"Dy 5d": 0.22, "Ir 5d": 0.22, "Si 3p": 0.18}}, "ground_state": {"method": "r²SCAN", "program": "our DFT code", "energy_above_hull_meV_per_atom": 25, "magnetic_order_without_4f_moments": "none"}, "notes_on_the_results": {"notes": ["Within 1.5 eV of the Fermi level the density of states, per eV and atom and averaged over about 0.1 eV, is highest (0.43) at −1.25 eV. Within 1.5 eV of the Fermi level it is lowest (0.23) at −0.35 eV.", "The remaining notes are on the crystal's structure and ground state.", "The crystal lies 25 meV per atom above another structure of this formula, one from our own calculations in space group P-6m2."]}, "run_times": {"this_property": ["Our DFT code, r²SCAN single point with density of states (5 atoms, 9×9×9 k-mesh, 17×17×17 k-mesh for the density of states): 50 s on 4 vCPUs (AMD EPYC)."]}}